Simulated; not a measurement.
{"formula": "BaCaMgP2", "space_group": "Cmc2_1", "property": "lattice thermal conductivity", "of": {"temperature_K": 300}, "method": {"name": "the phonons' Boltzmann equation with three-phonon, four-phonon and isotope scattering, and wave-like tunnelling between branches, on forces from r²SCAN+rVV10", "program": "Our DFT code, phono3py 4.13 and FourPhonon 1.3, with our own scripts for the force constants", "known_error": "In our test of r²SCAN near 300 K on 44 crystals that are bonded in three dimensions, it lay typically 13% above single crystals' measured values and 50% above polycrystals', and one in ten was off by a factor of 2."}, "notes": ["The crystal is taken as perfectly ordered, and any mixing of its elements on one kind of site, as in a solid solution, would usually lower the conductivity, and greatly if their masses differ widely.", "The conductivity is a mean over directions, for the perfect lattice as it is at 0 K, whether or not that survives to this temperature.", "The force constants were fitted to the forces in 142 randomly displaced supercells, with Born charges found by perturbation theory in our DFT code with r²SCAN.", "The strongest bonds set the cubic forces' share, which says little of a loosely held atom.", "The carriers' medians are weighted by the heat that each mode carries, and that of the free path needn't be the product of the other two. These medians follow whichever modes still carry the heat, so more scattering can raise them.", "Branches are counted from the lowest at each wavevector.", "The phonons' mesh has 810 wavevectors, and a listed mode's share of the heat is that of all its equivalent wavevectors together. The modes nearest Γ also stand for the longer waves that the mesh misses, so their shares, and those of the lowest frequencies, depend on the mesh.", "Tunnelling between branches is in the conductivity, and is left out of the shares of the heat and of the medians.", "Wavevectors q are in the reciprocal axes of the conventional cell. After ≡ comes the shortest equivalent one."], "caution": "The crystal's structure or ground state is in some doubt; see the notes after the results.", "values": {"conductivity_W_per_m_K": 2.9, "conductivity_by_axis_W_per_m_K": {"a": 3.9, "b": 2.2, "c": 2.7}, "isotopically_pure_conductivity_W_per_m_K": 3.0, "conductivity_in_100_nm_grains_W_per_m_K": 2.0, "conductivity_by_axis_within_one_100_nm_grain_W_per_m_K": {"a": 2.7, "b": 1.2, "c": 1.9}, "frequency_below_which_heat_is_carried_in_100_nm_grains_cm-1": {"50%": 64, "90%": 221}, "percent_of_heat_by_the_lowest_three_branches_in_100_nm_grains": 55, "lattice_thermal_diffusivity_mm2_per_s": 2.0, "isochoric_heat_capacity_MJ_per_m3_K": 1.46, "heat_carriers": {"median_free_path_nm": 35, "median_speed_km_per_s": 2.5, "median_lifetime_ps": 13, "percent_of_heat_capacity_that_carries_half_the_heat": 0.77}, "frequency_below_which_heat_is_carried_cm-1": {"50%": 46, "90%": 192}, "percent_of_heat_by_frequency_cm-1": {"0 to 25": 20, "25 to 50": 33, "50 to 75": 18, "75 to 100": 7, "100 to 125": 5, "125 to 150": 3, "150 to 175": 2, "175 to 200": 3, "200 to 225": 3, "225 to 250": 1, "over 250": 5}, "percent_of_heat_by_branch": {"1": 18, "2": 24, "3": 27, "4": 3, "5": 3, "6": 1, "7 to 30": 23}, "modes_that_carry_the_most_heat": [{"branch": 3, "at": "q = (1/15, 0, 0)", "equivalent_wavevectors": 2, "frequency_cm-1": 28, "speed_km_per_s": 5.3, "lifetime_ps": 67, "percent_of_heat": 4.3}, {"branch": 3, "at": "q = (0, 1/3, 1/9)", "equivalent_wavevectors": 4, "frequency_cm-1": 41, "speed_km_per_s": 4.8, "lifetime_ps": 26, "percent_of_heat": 2.8}, {"branch": 2, "at": "q = (1/15, 1/3, 1/9)", "equivalent_wavevectors": 8, "frequency_cm-1": 29, "speed_km_per_s": 2.9, "lifetime_ps": 39, "percent_of_heat": 2.7}, {"branch": 3, "at": "q = (0, 0, 1/9)", "equivalent_wavevectors": 2, "frequency_cm-1": 23, "speed_km_per_s": 3.9, "lifetime_ps": 68, "percent_of_heat": 2.5}, {"branch": 3, "at": "q = (0, 1/3, 0)", "equivalent_wavevectors": 2, "frequency_cm-1": 33, "speed_km_per_s": 5.1, "lifetime_ps": 29, "percent_of_heat": 2.3}, {"branch": 3, "at": "q = (1/15, 1/3, 1/9)", "equivalent_wavevectors": 8, "frequency_cm-1": 50, "speed_km_per_s": 4.4, "lifetime_ps": 14, "percent_of_heat": 2.1}, {"branch": 3, "at": "q = (1/15, 0, 1/9)", "equivalent_wavevectors": 4, "frequency_cm-1": 37, "speed_km_per_s": 4.5, "lifetime_ps": 24, "percent_of_heat": 2.1}, {"branch": 1, "at": "q = (0, 0, 1/9)", "equivalent_wavevectors": 2, "frequency_cm-1": 15, "speed_km_per_s": 2.9, "lifetime_ps": 110, "percent_of_heat": 2.1}], "heat_capacity_weighted_anharmonic_linewidth_percent_of_frequency": 1.6, "cubic_forces_at_classical_thermal_displacements_percent_of_harmonic": 17, "four_phonon_percent_of_heat_carrying_phonons_scattering": 6, "tunnelling_percent_of_conductivity": 4}, "structure": {"cell": {"a": 4.34, "b": 17.305, "c": 6.976}, "sites": [["Ba", "4a", 0, 0.1988, 0], ["Ca", "4a", 0, 0.0271, 0.2953], ["Mg", "4a", 0, 0.4078, 0.131], ["P", "4a", 0, 0.1617, 0.5381], ["P", "4a", 0, 0.4469, 0.5028]], "relaxed_in": "r²SCAN+rVV10", "starting_structure": "a calculated one from the Open Quantum Materials Database"}, "ground_state": {"method": "r²SCAN+rVV10", "program": "our DFT code", "energy_above_hull_meV_per_atom": 0, "magnetic_order": "none"}, "repeats": [{"of": "the phonons' Boltzmann equation", "report": ["Lattice thermal conductivity at 300 K: 2.91 W/(m K), as a mean over directions. phono3py solved the phonons' Boltzmann equation with three-phonon and isotope scattering, and FourPhonon's rates of four-phonon scattering. The force constants were fitted to the forces of VASP's r²SCAN+rVV10 in 142 randomly displaced supercells, with Born charges found by perturbation theory in our DFT code with r²SCAN. VASP repeated the displaced supercells, on our DFT code's structure, and its restoring forces differ by 0.4%. The whole fit was made again, to its forces alone.", "It is 3.82 along a, 2.19 along b and 2.73 along c.", "The heat capacity is 1.46 MJ/(m³ K). In displacements as large as classical thermal motion's, the cubic forces are 17% of the harmonic ones. The strongest bonds set that figure, which says little of a loosely held atom. Over all the modes, most of which carry little heat, the phonons' widths are on average 1.6% of their frequencies. Four-phonon collisions make 5% of the scattering of those that carry the heat.", "Half of the heat is carried by phonons below 46 cm⁻¹, and nine tenths below 192, in a spectrum that reaches 375. Half is carried by free paths of over 34 nm, in modes that hold 0.71% of the heat capacity. Half is carried by phonons that are faster than 2.5 km/s, and half by those that live longer than 13 ps. These medians follow whichever modes still carry the heat, so more scattering can raise them.", "It would be 6% higher without four-phonon scattering, 1% higher with one isotope of each element, and 1% lower by relaxation times, which treat every collision as resisting the flow. Tunnelling between modes gives 4% of it, or 0.12 W/(m K), which is left out of the shares of the heat above. Our own correction for the longest sound waves, which phono3py's mesh samples poorly, gives 14% of it. In grains of 100 nm, whose walls scatter every phonon, it is 1.94 W/(m K), or 67% as much. That includes 0.12 W/(m K) of tunnelling, which was calculated again with the walls' scattering added to the modes' widths. Tunnelling isn't calculated again for the mean values without four-phonon scattering and with one isotope of each element, but is held at 0.12 W/(m K).", "Any Born charges are our DFT code's, and the same programs solved the Boltzmann equation for both."], "run_times": {"this_calculation": ["phono3py and FourPhonon, phonon Boltzmann transport with three-phonon scattering and randomly sampled four-phonon processes, after a fit of force constants to given forces (10 atoms, 810 three-phonon q-points): 3.3 min on 16 vCPUs (AMD EPYC)."]}}], "notes_on_the_results": {"notes": ["The conductivity would be 6% higher without four-phonon scattering, and 1% lower in the relaxation-time approximation.", "Our own correction for the longest sound waves, which phono3py's mesh samples poorly, gives 14% of the conductivity.", "The grains' walls are taken to scatter every phonon. The conductivity in grains includes 0.12 W/(m K) of tunnelling, which was calculated again with the walls' scattering added to the modes' widths. The values by axis within one grain include tunnelling.", "Tunnelling isn't calculated again for the mean values without four-phonon scattering and with one isotope of each element, but is held at 0.12 W/(m K).", "By the fitted force constants, the lowest optical mode at Γ is 68 cm⁻¹, moving the atoms mostly along a, with 99% of its kinetic energy on Ba; and the lowest mode of the waves that double the cell, at q = (1, 0, 1/2) ≡ (0, 1, 1/2), is 47 cm⁻¹, with 81% of its kinetic energy on Ba. A mode can be low because its atoms are heavy, so these shares needn't show which atom is held most loosely.", "A separate calculation of its harmonic spectrum, by frozen waves, found no imaginary mode at its own wavevectors.", "The remaining notes are on the crystal's structure and ground state.", "At its size, the gap in r²SCAN+rVV10 is typically 20 to 40% too narrow, by our tests, and can be under half the real one."]}, "run_times": {"this_property": ["Our DFT code, r²SCAN+rVV10 single point, 144 runs: from 6 s (30 atoms, 8 k-points) to 32 s (50 atoms, 24 k-points) on 16 vCPUs (AMD EPYC), summing to 25 min.", "Our DFT code, r²SCAN+rVV10 single point, 2 runs (40 atoms, 4 k-points): 18 s each on 4 vCPUs (AMD EPYC).", "Our DFT code, r²SCAN DFPT permittivity and Born charges with their ground state (10 atoms, 120 k-points, further k-points of its own for the field's response): 31 s on 16 vCPUs (AMD EPYC).", "phono3py and FourPhonon, phonon Boltzmann transport with three-phonon scattering and randomly sampled four-phonon processes, after a fit of force constants to given forces (10 atoms, 810 three-phonon q-points): 3.0 min on 16 vCPUs (Intel Xeon)."]}}